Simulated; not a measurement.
{"formula": "Sr3In2As4", "space_group": "Pnnm", "property": "large polarons", "method": {"name": "r²SCAN+rVV10, by Fröhlich's model and Feynman's solution of it, from the band masses, the Born charges and the vibrations at Γ, with the response to a field in r²SCAN", "program": "dft", "known_error": "In our tests on six simple semiconductors and halides, the electrons' coupling lay within 20% of the value that follows from measurements in five (listed by Devreese, arXiv:cond-mat/0004497) and was half of it in CuCl (whose measured phonon we took from memory), and holes, edges of d or f bands and compounds of Pb, Bi or Po weren't tested."}, "notes": ["Spin–orbit coupling is left out. Where an edge is made of the levels of In or As, other than s levels, it can change that carrier's mass severalfold, and the other values change with the mass.", "Masses are in electron masses, at the polar phonons' energy from each band edge, and α is the Fröhlich coupling. The model leaves out short-range forces, which can trap a carrier whatever its α."], "caution": "Some of these results are doubtful; see the notes after them.", "structure": {"cell": {"a": 6.951, "b": 16.661, "c": 4.433}, "sites": [["Sr", "2a", 0, 0, 0], ["Sr", "4g", 0.2914, 0.1982, 0], ["In", "4g", 0.1363, 0.4144, 0], ["As", "4g", 0.2384, 0.8327, 0], ["As", "4g", 0.2431, 0.569, 0]], "relaxed_in": "r²SCAN+rVV10", "starting_structure": "a calculated one from the Alexandria database"}, "values": {"electron_frohlich_coupling": 0.309, "electron_polaron_binding_meV": 6.9, "electron_polaron_mass_m_e": 0.096, "hole_frohlich_coupling": 0.65, "hole_polaron_binding_meV": 14, "hole_polaron_mass_m_e": 0.45, "mean_longitudinal_polar_phonon_meV": 22}, "ground_state": {"method": "r²SCAN+rVV10", "program": "dft", "energy_above_hull_meV_per_atom": 0, "magnetic_order": "none"}, "notes_on_the_results": {"notes": ["ε∞ is 9.89 and ε₀ is 16.8, and 1/ε∞ − 1/ε₀, as a mean over directions, is 0.0417. The longitudinal polar modes that screen most lie between 16 and 28 meV.", "Electrons, at Γ: the conductivity mass is 0.091, and α uses ⟨√m⟩² = 0.088. Summed over the polar modes, α is 0.31, and with a mean phonon of 22 meV the length √(ħ/2mω) is 44.1 Å. The polaron is bound by 6.9 meV, and its mass is 0.096.", "Holes, at Γ: the conductivity mass is 0.38, and α uses ⟨√m⟩² = 0.36, over 2 bands. Summed over the polar modes, α is 0.65, and with a mean phonon of 22 meV the length √(ħ/2mω) is 22.0 Å. The polaron is bound by 14.4 meV, and its mass is 0.45. With the band's anisotropy, the coupling adds to the polaron's mass, to first order, as α = 0.86 would in a round band. By direction and band, the masses run from about 0.067 to 1.8 or more, so one mass stands for them only roughly.", "Each band within 0.12 eV of an edge is calculated out to 0.4 Å⁻¹ from it, and interpolated smoothly between the calculated directions. The conductivity mass is from the carriers' mean squared speed in those bands, by Boltzmann's weights. Their kT is set to two fifths of the phonons' energy, so that a parabolic band's current would be carried at that energy.", "For the coupling and the range of masses, a band is taken as a parabola in each direction, which understates α and the polaron's mass where it flattens further out. Where it doesn't reach the phonons' energy, the parabola is fitted where it comes nearest to that, and is rough. In the coupling, a split-off band counts by its Boltzmann factor at 300 K, or is left out if it's over 0.04 eV away and flat in some direction. A polaron's mass is the conductivity mass times the factor that Feynman's whole solution gives for the ellipsoid that best fits its band.", "With so narrow a calculated gap, ε∞ and a light band's mass can be far off, and the polarons' values with them.", "The remaining notes are on the crystal's structure and ground state.", "Learned potentials relaxed some other structures of this formula and put them higher, and DFT didn't calculate them, so one may still be lower.", "At its size, the gap in r²SCAN+rVV10 is typically 20 to 40% too narrow, by our tests, and can be under half the real one."]}, "run_times": {"this_property": ["r²SCAN+rVV10 finite-difference Γ-point phonons with their ground state (18 atoms, 84 k-points): 6.8 min on 16 vCPUs (Intel Xeon).", "r²SCAN DFPT permittivity and Born charges with their ground state (18 atoms, 84 k-points, further k-points of its own for the field's response): 3.5 min on 16 vCPUs (Intel Xeon).", "r²SCAN+rVV10 single point with band energies (18 atoms, 48 k-points, bands at 56 k-points): 27 s on 16 vCPUs (Intel Xeon).", "r²SCAN+rVV10 single point with band energies (18 atoms, 48 k-points, bands at 1 k-point): 12 s on 4 vCPUs (AMD EPYC).", "Together these used 2.9 vCPU-hours."]}}